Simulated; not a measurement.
{"formula": "C22H18CuEr2N2O18", "space_group": "P-1", "property": "relaxed structure and formation energy", "method": {"name": "r²SCAN+rVV10", "program": "our DFT code", "known_error": "On molecular and organic crystals with hydrogen in our tests, none with a Hubbard U, it put 14 formation energies 0.1 eV per atom below their measured enthalpies, and made volumes 5% too small, on average. Its competing phases and elements may have used any of our builds. Put on one zero, their energies agreed within 0.13 meV per atom in nine of ten, but about one magnetic run in fifty ended in another state."}, "notes": ["The hull is built from a list of measured and predicted phases of these elements, in the same method. Most of those were relaxed by a learned potential and then loosely by DFT, which in a few left the potential's cell as it was.", "The formation energy leaves out zero-point energy, which matters with so much hydrogen.", "An organic compound can lie far above the hull and still keep, since its bonds change only over high barriers.", "The groups are judged by their atoms' distances, and leave out bonds to metals.", "A label such as H1 counts that element's sites, in the structure's order.", "Our list of phases has no other structure of this formula, so none was compared.", "Er is calculated as trivalent, with its 4f electrons held in the core, so their moment and levels are left out. Its PAW file is pslibrary's, regenerated with an added f projector that was set by agreement with VASP.", "Holding 4f in the core leaves false steps in formation energy from one lanthanide to the next. In our tests against measurement, and relative to La₂O₃, the sesquioxides in plain r²SCAN are bound too weakly by 0.4 eV for each Pr, 0.25 for Nd and 0.1 for Sm, and too strongly by up to 0.1 for Tb to Er and 0.2 for Tm. Gd's and Lu's, with 4f in the valence, are 0.15 and 0.2 too weak on that scale. The steps are smaller in alloys. The energy above the hull mostly cancels these steps. r²SCAN binds monovalent Cu in oxides too weakly against divalent Cu and the metal, by about 0.1 eV for each Cu atom in our test against measurement. So it makes Cu₂O unstable against CuO and Cu, though the real one is stable. A frozen 4f shell overstates the lanthanides' contraction. In our r²SCAN tests against measured cells, insulators' volumes were typically 2% too large with Pr or Nd and 1 to 2% too small with Dy to Tm, against 0.5% too large with Y, La or Lu.", "Without a U, the gap in r²SCAN+rVV10 of a compound with moments on an open d shell can be several times too narrow.", "r²SCAN+rVV10 can choose the wrong magnetic order, or give one to a crystal that really has none."], "caution": "Some of these results are doubtful; see the notes after them.", "values": {"formation_energy_eV_per_atom": -0.872, "energy_above_hull_meV_per_atom": 156, "band_gap_eV": 1.94, "gap_is_direct": false, "least_direct_gap_eV": 2.25, "density_g_per_cm3": 2.64, "volume_Å3_per_atom": 9.94, "magnetic_order_without_4f_moments": "ferromagnetic", "kind_of_order_is_decided_in_this_method": false, "net_moment_without_4f_moments_μB_per_formula_unit": 1.0, "covalent_groups_of_non_metals_per_formula_unit": {"C7H3NO4": 2, "C4H4O4": 2, "H2O": 2}, "dimensions_of_bonding": 2, "is_polar": false, "nearest_neighbours_Å": {"H–O": 0.98, "H–C": 1.08, "C–O": 1.24, "N–C": 1.33, "C–C": 1.39, "Cu–O": 1.94, "Er–O": 2.21}, "neighbours": {"N": "2 C at 1.33 and 1.35 Å (121° apart) and 1 Cu at 1.94 Å", "H1, H2, H4, H6, H7, H8 and H9": "1 C at 1.08 to 1.10 Å", "H3 and H5": "1 O at 0.98 Å, facing 1 O at 1.79 to 1.88 Å (O–H···O 157 to 165°)", "Er": "8 O at 2.21 to 2.43 Å", "Cu": "4 O (2 at 1.94 and 2 at 2.57 Å) and 2 N at 1.94 Å", "C1 and C4": "2 H at 1.09 to 1.10 Å (106 to 107° apart) and 2 C at 1.50 to 1.52 Å (C–C–C 111 to 113°)", "C2, C5, C6 and C8": "2 O at 1.24 to 1.29 Å (119 to 124° apart) and 1 C at 1.50 to 1.51 Å", "C3": "1 H at 1.08 Å, 1 N at 1.33 Å and 1 C at 1.39 Å (N–C–C 121°)", "C7 and C11": "1 H at 1.08 Å and 2 C at 1.39 to 1.40 Å (C–C–C 119 to 120°)", "C9": "1 N at 1.35 Å and 2 C at 1.39 and 1.50 Å", "C10": "3 C (1 at 1.39, 1 at 1.40 and 1 at 1.51 Å)", "O1": "1 C at 1.24 Å and 1 Cu at 2.57 Å (C–O–Cu 124°)", "O2, O3, O6, O7 and O9": "1 C at 1.25 to 1.27 Å and 1 Er at 2.21 to 2.40 Å", "O4": "1 C at 1.27 Å and 1 Cu at 1.94 Å (C–O–Cu 113°)", "O5": "2 H at 0.98 Å (109° apart) and 1 Er at 2.34 Å", "O8": "1 C at 1.29 Å and 2 Er at 2.30 and 2.43 Å"}, "shortest_distances_of_other_pairs_Å": {"Er–C": 2.7, "Cu–C": 2.71, "Er–Er": 3.83}, "lowest_mixture_of_other_formulas": [{"formula": "NH4HCO3", "space_group": "Pccn", "share_of_atoms": 0.318, "formation_energy_eV_per_atom": -0.965, "structure_is_from": "the Materials Project"}, {"formula": "C", "share_of_atoms": 0.278}, {"formula": "H2O", "space_group": "R-3", "share_of_atoms": 0.167, "formation_energy_eV_per_atom": -1.067, "structure_is_from": "the Materials Project"}, {"formula": "Er2(CO3)3", "space_group": "I2_13", "share_of_atoms": 0.111, "formation_energy_eV_per_atom": -2.482, "structure_is_by_analogy": true}, {"formula": "Er(CO3)(OH)", "space_group": "P2_12_12_1", "share_of_atoms": 0.111, "formation_energy_eV_per_atom": -2.414, "structure_is_by_analogy": true}, {"formula": "Cu", "share_of_atoms": 0.016}], "energy_above_that_mixture_meV_per_atom": 156}, "structure": {"cell": {"a": 6.474, "b": 8.035, "c": 12.652, "alpha": 101.35, "beta": 88.28, "gamma": 103.94}, "sites": [["N", "2i", 0.2045, 0.8924, 0.0528], ["H", "2i", -0.0016, 0.9393, 0.3867], ["H", "2i", 0.0637, 0.6379, 0.9859], ["H", "2i", 0.0826, 0.2117, 0.3072], ["H", "2i", 0.1313, 0.8425, 0.2788], ["H", "2i", 0.1295, 0.3047, 0.4306], ["H", "2i", 0.2137, 0.8622, 0.5211], ["H", "2i", 0.3839, 0.9657, 0.4301], ["H", "2i", 0.339, 0.5206, 0.0659], ["H", "2i", 0.3583, 0.2669, 0.829], ["Er", "2i", 0.454, 0.5858, 0.6489], ["Cu", "1a", 0, 0, 0], ["C", "2i", 0.0769, 0.8322, 0.3601], ["C", "2i", 0.09, 0.3357, 0.6467], ["C", "2i", 0.1955, 0.7219, 0.036], ["C", "2i", 0.2598, 0.8485, 0.4368], ["C", "2i", 0.2921, 0.9215, 0.7733], ["C", "2i", 0.3488, 0.1947, 0.1169], ["C", "2i", 0.3497, 0.6597, 0.0788], ["C", "2i", 0.3574, 0.6941, 0.4089], ["C", "2i", 0.3619, 0.0095, 0.1132], ["C", "2i", 0.4761, 0.0428, 0.8416], ["C", "2i", 0.4831, 0.2215, 0.8615], ["O", "2i", 0.1089, 0.9294, 0.8019], ["O", "2i", 0.1212, 0.4142, 0.5673], ["O", "2i", 0.2069, 0.3958, 0.7303], ["O", "2i", 0.2067, 0.2157, 0.0576], ["O", "2i", 0.1944, 0.2578, 0.3635], ["O", "2i", 0.3356, 0.827, 0.6865], ["O", "2i", 0.3406, 0.6051, 0.3156], ["O", "2i", 0.4645, 0.6544, 0.4806], ["O", "2i", 0.4776, 0.3187, 0.1734]], "relaxed_in": "r²SCAN+rVV10", "before_relaxation": {"source": "a measured one from the Crystallography Open Database", "space_group": "P-1", "cell": {"a": 6.582, "b": 8.06, "c": 13.045, "alpha": 102.87, "beta": 91.16, "gamma": 101.77}, "sites": [["N", "2i", 0.2097, 0.8922, 0.053], ["H", "2i", 0.0149, 0.929, 0.3693], ["H", "2i", 0.0936, 0.643, 0.9964], ["H", "2i", 0.1163, 0.2291, 0.3189], ["H", "2i", 0.1341, 0.8199, 0.2861], ["H", "2i", 0.1747, 0.3159, 0.4065], ["H", "2i", 0.2018, 0.863, 0.5073], ["H", "2i", 0.3546, 0.9633, 0.4396], ["H", "2i", 0.3575, 0.5428, 0.0689], ["H", "2i", 0.3625, 0.2567, 0.8366], ["Er", "2i", 0.4386, 0.5796, 0.6496], ["Cu", "1a", 0, 0, 0], ["C", "2i", 0.0782, 0.8283, 0.3548], ["C", "2i", 0.0863, 0.3332, 0.6477], ["C", "2i", 0.2047, 0.7224, 0.0368], ["C", "2i", 0.2566, 0.855, 0.4384], ["C", "2i", 0.2821, 0.9174, 0.7782], ["C", "2i", 0.3478, 0.1961, 0.1172], ["C", "2i", 0.3631, 0.6617, 0.0792], ["C", "2i", 0.3664, 0.7063, 0.4144], ["C", "2i", 0.3679, 0.0103, 0.1118], ["C", "2i", 0.4672, 0.0409, 0.8443], ["C", "2i", 0.4721, 0.2185, 0.8632], ["O", "2i", 0.1063, 0.9237, 0.8086], ["O", "2i", 0.1332, 0.381, 0.5641], ["O", "2i", 0.1818, 0.4182, 0.7336], ["O", "2i", 0.2033, 0.2144, 0.0576], ["O", "2i", 0.2131, 0.275, 0.355], ["O", "2i", 0.3153, 0.8229, 0.6907], ["O", "2i", 0.3982, 0.6431, 0.3221], ["O", "2i", 0.4354, 0.6452, 0.4877], ["O", "2i", 0.4725, 0.3189, 0.1749]]}}, "measured": ["The calculation began from the structure of COD 7227382 (Zhang et al., CrystEngComm, 2017, doi:10.1039/C6CE02353C)."], "notes_on_the_results": {"notes": ["DFT reaches this structure both by itself and after a learned potential has taken the relaxation's first steps. No distortion of lower symmetry was looked for, except any that an order of spins or orbitals brings, so the crystal may be unstable against one.", "Another state ties with parallel spins, which are shown by convention.", "The crystal's relaxation moved far from the starting structure.", "Through its 8 O, Er shares an edge with 1 Er. Through its 2 N and 4 O, Cu shares no corner. That count leaves out C.", "The strongest bonds, judged by their lengths, form layers, and the shortest contact between those is H–O at 2.16 Å. Between atoms other than H it is C–O at 2.93 Å.", "The formation energy is relative to N₂ molecules, H₂ molecules, hcp Er (taken without spin, though weak 5d moments would lower that metal by about 20 meV per atom in r²SCAN with 4f frozen), fcc Cu, graphite and O₂ molecules.", "The magnetic order is undecided, since the lowest states are too close to rank with confidence.", "The band gap runs from the top of the valence bands at the zone-boundary point k = (0.5, 0, −0.5) in the majority spin to the bottom of the conduction bands at the zone-boundary point k = (0, 0.5, 0) in the other. The least direct gap within one spin lies at the zone-boundary point k = (0.5, −0.5, 0.5). Here k is in the reciprocal axes of the conventional cell."]}, "run_times": {"relaxation_and_ground_state": ["The learned potential PET-OMat, first guess at the structure, which DFT may not use (63 atoms): 46 s on 4 vCPUs (AMD EPYC).", "Our DFT code, r²SCAN+rVV10 single point, 17 runs: from 6 s (63 atoms, 18 k-points, light settings) to 38 s (126 atoms, 12 k-points, spin-polarised, light settings) on 16 vCPUs (AMD EPYC), summing to 6.2 min.", "Our DFT code, r²SCAN+rVV10 relaxation, 6 runs (spin-polarised): from 23 s (63 atoms, 18 k-points, 2 steps) to 99 s (126 atoms, 36 k-points, 2 steps) on 16 vCPUs (AMD EPYC), summing to 6.7 min.", "Our DFT code, r²SCAN+rVV10 single point with band energies, 2 runs (63 atoms, 72 k-points, spin-polarised): 1.9 min (bands at 95 k-points) and 1.9 min (bands at 93 k-points) on 16 vCPUs (AMD EPYC).", "Together these used 4.5 vCPU-hours."]}}